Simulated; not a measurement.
{"film": "amorphous InGaZnO₄ of low density (5.24 g/cm³)", "defect": "one H in an oxygen vacancy", "method": "Plane-wave PAW DFT in VASP 6.6.1, with the potentials In_d, Ga_d_GW, Zn, O and H, at 450 eV, in a periodic amorphous cell of about 72 metal atoms, made self-consistent at the one k-point (¼, ¼, ¼). Each run begins with a rough one in PBEsol, which in a charged cell gives a BRMIX warning, as it starts from neutral atoms. Every run is a single point at a structure that r²SCAN relaxed in our DFT code, in a cell that a learned potential had quenched. A defect's structure is a minimum from a search about one site. It needn't be the lowest there, nor its charge the stable one. The cell has one defect for about 100 O, and a uniform background cancels any charge. Its O are matched to the perfect film's by the least movement, which also names any vacant site, and a distance from the defect is from the nearest of that site and its H. r²SCAN and LAK are meta-GGAs, and HSE06 is a screened hybrid. A hyperfine coupling, as ESR or ENDOR sees it, is between the cell's one unpaired electron and a nucleus, with the atoms at rest, scalar relativity and no spin–orbit coupling. It has an isotropic (Fermi contact) part and a dipolar one, and its principal values include both. The core's polarisation is included for O, and left out for the metals. The nuclear g-factors are 5.586 for ¹H, −0.758 for ¹⁷O, 1.231 for ¹¹⁵In, 1.344 for ⁶⁹Ga and 0.350 for ⁶⁷Zn, from PySCF's table. An atom's spin is that within its own sphere, so the atoms' spins add up to less than one, and H's small sphere holds only about 37% of a neutral H atom's. The spread is the share of the atoms over which the spin lies, by the participation ratio of their spins' sizes. The pattern's standard deviation is that in field of all the ESR lines together, resolved splittings included, from the couplings of all the cell's In, Ga and H, taken as those isotopes, over all directions, at a g of 2 and in a much greater field. It isn't one line's width, and where one nucleus gives most of it, ESR may see separate lines. In, Ga and Zn count as bonded to O within 2.65, 2.35 and 2.5 Å, and to H within 2.45, 2.2 and 2.25, and H to O within 1.3.", "film's_making": "The film is modelled by 8 cubic, periodic and stoichiometric cells of 168 atoms, with no surface and no hydrogen of their own. A learned potential cooled each from a melt, at 10 K/ps from 1,900 to 700 K, in a swollen box that it then released, which left it less dense, with wider voids. r²SCAN relaxed the cells to zero pressure, though a cube keeps a shear stress of about 1 GPa, and aged them: it put a vacancy (neutral, and +2) or a proton at each O, or a hydride beside each metal atom, relaxed, undid that and relaxed again, and kept any form that was over 0.04 eV lower with no O–O or metal–metal bond. A wider search can still find lower ones. A sputtered or ALD film isn't made so, and its structure may differ.", "known_errors": "Such a form is almost never the stable one, and many sites have none. Of about 2,100, 99% lay over the mean of the two neighbouring charges in HSE06, and a neutral H atom by 1.7 to 3.2 eV. In eight small radicals in r²SCAN, each element's largest principal values were on average within 3% of those of PySCF with all electrons. In another, whose spin lies in a p orbital of O, r²SCAN's isotropic part there was 50% too large, and HSE06's 4%. At a Zn with spin in its d shell, the core's term that is left out can exceed the isotropic coupling. In six defects' cells in r²SCAN, four k-points moved the largest isotropic coupling by at most 3%, though in three the gap closed, so a larger cell, which wasn't tried, might not hold the electron so. LAK's and HSE06's values are at r²SCAN's structure, and would differ at their own. No second code has repeated a film.", "lab_check": "Against the largest principal values at ten nuclei, of interstitial Zn in ZnSe, H in CaF₂, muonium in MgO and the radicals ZnH, GaO and InO, HSE06's median miss was 5%, with eight within 30%, which passes our bars of 15% and three quarters. r²SCAN's was 5%, and LAK's 6%. But the only Ga and In among them, in GaO and InO, were 46 and 68% too small in HSE06, 30 and 44% in r²SCAN, and 10 and 12% in LAK. We found no measured coupling of a vacancy, or in a film.", "series": "Hyperfine couplings: single H atoms in oxygen vacancies in amorphous InGaZnO₄ of low density (5.24 g/cm³)", "cell": {"name": "cell 7, site 102", "atoms_with_no_defect": "In24 Ga24 Zn24 O96", "side_Å": 13.43, "film's_density_g/cm³": 5.24}, "charge": "0", "hydrogen_is": "H on metal", "metals_about_the_vacant_site_in_the_perfect_film": "In2GaZn", "atoms_within_4_Å_of_the_defect_or_described_below,_by_their_numbers_in_this_cell,_xyz_in_Å": "the vacant site: 0.15 0.33 0.58; H 167: 0.00 0.00 0.00; Zn 49: 0.55 -1.31 1.03; Ga 29: 0.02 1.21 2.21; In 1: -1.50 0.47 -1.06; O 106: 1.29 2.30 1.33; O 138: 2.24 -0.52 -1.05; In 19: 2.18 1.53 -0.46; O 158: -1.62 2.04 2.11; O 83: -2.86 -0.62 -0.11; O 107: -0.91 -2.44 1.39; O 78: -1.19 2.51 -1.06; O 109: -0.96 -0.29 -2.92; O 99: 1.47 1.63 -2.42; In 13: 1.35 -0.39 -3.01; O 80: 2.06 -2.54 0.88; O 164: 0.43 1.06 3.99; Ga 26: 3.32 -1.76 -0.24; In 12: -2.94 -1.80 1.59; Zn 64: 0.17 3.15 -2.28; In 22: -1.45 4.17 2.48", "about_this_form": ["A wider search in r²SCAN has since found a lower form at this site and charge."], "electrons": "one more than O²⁻, OH⁻, H⁻ and H₂ need", "spin's_spread": {"r²SCAN": 0.045, "LAK": 0.046, "HSE06": 0.039}, "atom_with_the_most_spin_in_its_sphere": {"r²SCAN": "Ga 29", "LAK": "Ga 29", "HSE06": "Ga 29"}, "nuclei,_which_are_any_H_and_the_atoms_with_the_most_spin_or_contact_density": [{"nucleus": "¹H of atom 167", "neighbours_(and_how_many_O_each_metal_has)": "Zn at 1.75 Å (2 O), In at 1.90 Å (3 O); nearest O at 2.53 and 2.93 Å", "spin_in_s,_p_and_d": {"r²SCAN": "0.032 0.002 0.000", "LAK": "0.029 0.002 0.000", "HSE06": "0.029 0.002 0.000"}, "isotropic_coupling_MHz": {"r²SCAN": 127, "LAK": 114, "HSE06": 113}, "principal_values_MHz": {"r²SCAN": [121, 121, 140], "LAK": [107, 108, 128], "HSE06": [106, 106, 127]}}, {"nucleus": "⁶⁹Ga of atom 29", "neighbours": "O at 1.84, 1.84 and 1.89 Å; nearest metal Zn at 2.83 Å", "from_the_defect_Å": 1.85, "in_the_perfect_film": "O at 1.82, 1.84, 1.87 and 1.89 Å; nearest metal Zn at 3.11 Å", "moved_from_there_Å": 0.31, "spin_in_s,_p_and_d": {"r²SCAN": "0.082 0.091 0.008", "LAK": "0.085 0.091 0.006", "HSE06": "0.087 0.095 0.010"}, "isotropic_coupling_MHz": {"r²SCAN": 1593, "LAK": 1652, "HSE06": 1651}, "principal_values_MHz": {"r²SCAN": [1534, 1535, 1712], "LAK": [1588, 1589, 1779], "HSE06": [1588, 1589, 1775]}}, {"nucleus": "⁶⁷Zn of atom 49", "neighbours": "O at 1.88 and 1.95 Å; H at 1.75 Å; nearest metal Ga at 2.83 Å", "from_the_defect_Å": 1.74, "in_the_perfect_film": "O at 1.88, 1.92, 1.96 and 2.37 Å; nearest metal Ga at 2.90 Å", "moved_from_there_Å": 0.44, "spin_in_s,_p_and_d": {"r²SCAN": "0.024 0.038 0.012", "LAK": "0.023 0.039 0.011", "HSE06": "0.026 0.041 0.010"}, "isotropic_coupling_MHz": {"r²SCAN": 109, "LAK": 100, "HSE06": 113}, "principal_values_MHz": {"r²SCAN": [99, 101, 126], "LAK": [90, 91, 119], "HSE06": [104, 105, 131]}}, {"nucleus": "¹⁷O of atom 164", "neighbours_(and_how_many_O_each_metal_has)": "Ga at 1.84 Å (3 O), Zn at 1.99 Å (4 O), In at 2.04 Å (4 O)", "from_the_defect_Å": 3.5, "in_the_perfect_film": "Ga at 1.84 Å (4 O), In at 2.05 Å (4 O), Zn at 2.05 Å (4 O)", "moved_from_there_Å": 0.23, "spin_in_s,_p_and_d": {"r²SCAN": "0.008 0.059 0.000", "LAK": "0.008 0.066 0.000", "HSE06": "0.008 0.056 0.000"}, "isotropic_coupling_MHz": {"r²SCAN": -67.9, "LAK": -70.5, "HSE06": -66.4}, "principal_values_MHz": {"r²SCAN": [-55.3, -56.2, -92.1], "LAK": [-57.9, -58.6, -95.0], "HSE06": [-54.0, -54.9, -90.2]}}, {"nucleus": "¹¹⁵In of atom 1", "neighbours": "O at 1.98, 2.06 and 2.09 Å; H at 1.90 Å; nearest metal Zn at 3.31 Å", "from_the_defect_Å": 1.9, "in_the_perfect_film": "O at 1.97, 2.05, 2.11 and 2.21 Å; nearest metal Ga at 3.30 Å", "moved_from_there_Å": 0.16, "spin_in_s,_p_and_d": {"r²SCAN": "0.016 0.028 0.007", "LAK": "0.014 0.030 0.006", "HSE06": "0.017 0.028 0.007"}, "isotropic_coupling_MHz": {"r²SCAN": 468, "LAK": 440, "HSE06": 461}, "principal_values_MHz": {"r²SCAN": [433, 436, 534], "LAK": [406, 408, 506], "HSE06": [426, 428, 529]}}, {"nucleus": "¹⁷O of atom 107", "neighbours_(and_how_many_O_each_metal_has)": "Ga at 1.83 Å (4 O), Zn at 1.88 Å (2 O), In at 2.14 Å (5 O)", "from_the_defect_Å": 2.95, "in_the_perfect_film": "Ga at 1.82 Å (4 O), Zn at 1.88 Å (4 O), In at 2.16 Å (5 O)", "moved_from_there_Å": 0.08, "spin_in_s,_p_and_d": {"r²SCAN": "0.001 0.030 0.000", "LAK": "0.002 0.034 0.000", "HSE06": "0.001 0.027 0.000"}, "isotropic_coupling_MHz": {"r²SCAN": -11.2, "LAK": -13.4, "HSE06": -9.6}, "principal_values_MHz": {"r²SCAN": [-4.9, -5.1, -23.6], "LAK": [-6.9, -7.1, -26.3], "HSE06": [-3.9, -4.1, -20.9]}}, {"nucleus": "¹¹⁵In of atom 22", "neighbours": "O at 2.07, 2.11, 2.12, 2.15 and 2.17 Å; nearest metal In at 3.24 Å", "from_the_defect_Å": 4.57, "in_the_perfect_film": "O at 2.09, 2.11, 2.11, 2.12 and 2.15 Å; nearest metal Ga at 3.17 Å", "moved_from_there_Å": 0.14, "spin_in_s,_p_and_d": {"r²SCAN": "0.003 0.001 0.001", "LAK": "0.003 0.002 0.001", "HSE06": "0.003 0.001 0.001"}, "isotropic_coupling_MHz": {"r²SCAN": 98, "LAK": 83, "HSE06": 79}, "principal_values_MHz": {"r²SCAN": [96, 96, 102], "LAK": [81, 81, 87], "HSE06": [77, 77, 83]}}], "ESR_pattern's_standard_deviation_mT": {"whole": {"r²SCAN": 81.0, "LAK": 80.9, "HSE06": 82.0}, "without_the_nucleus_that_adds_most": {"r²SCAN": 50.0, "LAK": 46.6, "HSE06": 48.7}}, "run_times": ["r²SCAN single point with spin, and hyperfine couplings, in VASP (168 atoms): 1,861 s on 16 vCPUs (Intel Xeon).", "LAK single point with spin, and hyperfine couplings, in VASP (168 atoms): 1,835 s on 16 vCPUs (Intel Xeon).", "HSE06 single point with spin, and hyperfine couplings, in VASP (168 atoms): 3,489 s on 32 vCPUs (Intel Xeon)."]}